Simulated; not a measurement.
{"film": "amorphous Ga₂O₃", "defect": "one N in place of an O", "series": "N atoms in place of O in amorphous Ga₂O₃, from site to site", "method": "Plane-wave PAW DFT in our DFT code, at the one k-point (¼, ¼, ¼) and at the film's own fixed lattice. r²SCAN found the structures, with the middle of a smooth cutoff at 330 eV in the searches and then at 540 eV. HSE06, DD-PBE0 and HISS are single points at those structures, at 510 eV. DD-PBE0 has 1/ε∞ = 0.307 of exact exchange, by the film's calculated ε∞, and HISS is a double range-separated hybrid. An even number of electrons was relaxed without spin, and then tested for a lower magnetic state in r²SCAN, but not in the hybrids. \"HSE06, relaxed\" is no single point, but has each structure converged again in HSE06. At each charge DFT relaxed starting structures about the site. Where a first round of those gave a form of the wanted sort, with an even number of electrons, a learned potential proposed more. The lowest form of that sort was taken, which needn't be the lowest in the cell. Where hops were searched, it then settled, step by step, into any lower minimum that it reaches with its charge kept, either over less than 0.2 eV or, if that minimum is no hop away, by a way no higher than its lowest hop. The film wasn't annealed about it. At −1 it's the ion N³⁻ at the chosen O's site, or within 2.5 Å of it. At 0 that N has one hole, and at +1 it's bonded to a neighbouring O, wherever the two then lie. A lone N with two holes, or one that is bonded to several O, wasn't searched. A single hole counts as trapped if two atoms have at least 0.45 of its spin in r²SCAN, by Hirshfeld's moments. r²SCAN tends to spread a hole, and to distort the film too little about it. It may find none where a hybrid would, and the hybrids' single points may bind one too weakly. That, or a missed form, would make the correlation energy U too low. A formation energy has the Fermi level at the same method's conduction edge, counts N from ½N₂ and O from ½O₂ at rest, and has Kumagai and Oba's correction for a charge's images. A level (q/q′) is the Fermi level at which those charges' lowest forms tie. Unless they say otherwise, levels are counted from the same method's conduction edge in the perfect cell, with its atoms at rest, so a positive one is in the band. The valence edge is that cell's highest filled level, and a level under it means that the holes would rather be in the band. Two charges' forms may lie at different places, and what is calculated from both then includes the energy of that move. The edges are from a 2×2×2 mesh through Γ. Electrons that spread over more than a quarter of the atoms are the band's, and give no value. Atoms' charges and spins, lengths and harmonic wavenumbers are r²SCAN's, the last with all but the defect's own atoms held. A free energy adds the ideal gases, those atoms' modes and an O₂'s spin states, less the chosen O's three modes for each O of the film that those atoms include or replace, and no other change in the film's vibrations or edges. To see whether the glass itself had relaxed, each of r²SCAN's forms was undone and relaxed, which can miss a gain. A form one hop away wasn't, and may include one. It's the end of a hop that was recorded, and others may end lower. In, Ga and Zn count as bonded to O, F or N within 2.65, 2.35 and 2.5 Å, and to Cl within 0.35 more. Two anions are bonded within 2.1 Å, or 2.3 with Cl. A metal's count of O leaves out an added O₂. Its bond to O is broken or made if it passes that length by 0.15 Å on both sides. Coordinates are in Å from the middle of the defect's anions, or from the O that has most of a lone hole, as are a form's distances to the chosen site and to other forms. The film's change leaves out any atom that is added or taken out, with its bonds.", "film's_making": "The film is modelled by 8 cubic, periodic and stoichiometric cells of 180 atoms, with no surface and no hydrogen of their own. A learned potential cooled each from a melt, at 10 K/ps from 1,900 to 700 K, at no pressure. r²SCAN relaxed the cells to zero pressure, though a cube keeps a shear stress of about 1 GPa, and aged them: it put a vacancy (neutral, and +2) or a proton at each O, or a hydride beside each metal atom, relaxed, undid that and relaxed again, and kept any form that was over 0.04 eV lower with no O–O or metal–metal bond. A wider search can still find lower ones. A sputtered or ALD film isn't made so, and its structure may differ.", "known_errors": "At 30 sites of ten such defects in three compositions, r²SCAN's search was repeated with up to twice the starts and other random shakes. Of their 55 forms, 51 kept their energy within 0.05 eV. The other four differed by 0.3 to 0.5 eV (20 to 35% of r²SCAN's mean gap), two each way, so a search can miss a lower form. In cells four times as large, relaxed again in r²SCAN at the lower cutoff and with no new search, 55 formation energies moved by 0.13 eV, and 39 levels by 0.12 (root mean squares; both about 9% of that gap). Those of charged added O, of two holes and of two trapped electrons moved by up to 0.5. At the same structures, 16 r²SCAN levels differed in VASP by 0.04 eV, and 47 formation energies by 0.08 (root mean squares; 3 and 6% of that gap). From each method's conduction edge, 27 two-electron levels of added O, and of N, F or Cl in an O's place, lay on average 0.60 eV higher in r²SCAN than in the RPA with G₀W₀'s edge, and 0.42 higher in HSE06 (20 and 14% of G₀W₀'s gap). DD-PBE0's and HISS's differed from the RPA's by 2 and 4% of it (root mean squares).", "lab_check": "No energy or level of this defect in an amorphous film was compared with a measurement, so those and their trends with composition are unchecked. In crystals, the enthalpies of making Zn₃N₂, GaN and InN from their metals' oxides and N₂, with O₂ given off, were compared with measured ones, at 298 K and with r²SCAN's harmonic modes. HSE06's were 8% too low (0.39 eV for each N; a root mean square), which misses our bar of 0.2 eV, DD-PBE0's 8%, r²SCAN's 6% and HISS's 3%. HSE06's changes between metals were off by 22% of the measured changes, within our bar of 50%. In crystalline ZnO, the (0/−1) level's depth under the conduction edge was compared with a measured optical threshold. HSE06's was 45% too shallow (0.95 eV), which misses our bar of 0.3 eV, r²SCAN's 72%, DD-PBE0's 30% and HISS's 27%, though a threshold can overstate a level's depth. There HSE06 puts most of the neutral form's hole on N, as is observed. The level's change between oxides is unchecked. HSE06's gap of amorphous InGaZnO₄ is 21% under measured ones, and DD-PBE0's and HISS's are 8 to 9% over.", "cell": {"atoms": "Ga72 O108", "side_Å": 12.82, "film's_density_g/cm³": 5.26}, "site": "cell 4, site 93 (Ga4), an O that was chosen at random, apart from its cell's others", "that_O_in_the_perfect_film": {"its_metals_(and_how_many_O_each_has)": "Ga at 1.86 Å (4 O), Ga at 1.94 Å (5 O), Ga at 2.05 Å (5 O), Ga at 2.08 Å (6 O)", "Bader_charge_e": -1.33, "electron's_potential_energy_over_the_mean_at_O_eV": -0.29, "atoms_within_3.5_Å_of_it_xyz": "O 0.00 0.00 0.00; Ga 0.81 1.53 0.67; Ga 0.74 -1.55 0.91; Ga -1.79 0.89 -0.45; Ga 0.20 -0.84 -1.89; O 1.53 -1.75 -0.84; O -0.91 2.25 0.68; O -1.47 0.01 -2.10; O -0.79 -1.19 2.27; O 1.14 0.87 -2.38; O 1.27 1.08 2.41; O -3.01 -0.11 0.48; O -0.97 -2.62 -1.74; O 2.05 2.60 0.02; Ga -2.50 -0.43 2.24; O 2.28 -1.59 1.94; O 0.00 -3.25 0.99"}, "cell's_gap_eV": {"r²SCAN": 2.46, "HSE06": 3.62, "DD-PBE0": 4.93, "HISS": 4.68, "HSE06, relaxed": 3.64}, "calculated_static_permittivity_in_the_correction": 11.1, "charges": [{"charge": "+1", "starting_structures": "33", "it_is": "N bonded to an O", "bonds": ["O–N at 1.490 Å"], "its_anions": [{"atom": "O", "its_metals_(and_how_many_O_each_has)": "Ga at 2.05 Å (5 O), Ga at 2.22 Å (6 O)", "Bader_charge_e": -0.85}, {"atom": "N", "its_metals_(and_how_many_O_each_has)": "Ga at 1.89 Å (3 O), Ga at 1.96 Å (4 O), Ga at 1.96 Å (3 O)", "Bader_charge_e": -0.97}], "from_the_chosen_site_Å": 1.77, "film's_change": {"furthest_move": "O by 1.05 Å", "move_over_0.5_Å": "2 O", "bonds_broken": "1 Ga–O", "bonds_made": "2 Ga–O"}, "atoms_within_3.5_Å_xyz": "O 0.65 -0.18 -0.31; N -0.65 0.18 0.31; Ga -1.58 -0.03 -1.40; Ga -0.79 -0.91 1.85; Ga -0.60 2.01 1.03; Ga 1.21 1.07 -1.84; O -0.60 1.69 -1.80; Ga 1.02 -1.95 -1.61; O -0.44 -0.91 -2.62; O 0.86 -0.96 2.65; O 2.36 -0.48 -2.04; O 3.04 0.26 1.03; O -2.48 -1.84 -1.13; O -0.16 1.72 2.86; O -1.52 -2.57 1.63; O -0.06 -3.36 -0.92; O 2.55 2.16 -1.05", "its_own_atoms'_wavenumbers_cm⁻¹": [857, 744, 603, 414, 342, 328], "formation_energy_eV": {"r²SCAN": 5.64, "HSE06": 5.82, "DD-PBE0": 6.44, "HISS": 6.49, "HSE06, relaxed": 5.83}, "of_which_the_images'_correction_in_r²SCAN_eV": 0.14, "to_add_for_a_free_energy_eV": {"against": "1 bar of N₂ and 0.2 bar of O₂"}}, {"charge": "0", "starting_structures": "7, of which 1 shared their charge with a band, or had no bond to hold it", "its_anions": [{"atom": "N", "its_metals_(and_how_many_O_each_has)": "Ga at 1.89 Å (3 O), Ga at 1.92 Å (4 O), Ga at 2.05 Å (4 O), Ga at 2.20 Å (5 O)", "Bader_charge_e": -1.25, "spin": 0.65}], "atoms_with_at_least_0.1_of_the_hole's_spin": [{"atom": "N", "its_metals_(and_how_many_O_each_has)": "Ga at 1.89 Å (3 O), Ga at 1.92 Å (4 O), Ga at 2.05 Å (4 O), Ga at 2.20 Å (5 O)", "Bader_charge_e": -1.25, "spin": 0.65, "is_the_defect's_own_atom": true}, {"atom": "O", "its_metals_(and_how_many_O_each_has)": "Ga at 1.86 Å (4 O), Ga at 1.96 Å (5 O), Ga at 2.23 Å (4 O)", "Bader_charge_e": -1.26, "spin": 0.11, "from_the_first_Å": 2.59, "is_the_defect's_own_atom": false}], "from_the_chosen_site_Å": 0.07, "film's_change": {"furthest_move": "Ga by 0.12 Å"}, "atoms_within_3.5_Å_xyz": "N 0.00 0.00 0.00; Ga 0.81 1.58 0.64; Ga 0.85 -1.53 0.79; Ga -1.76 0.90 -0.53; Ga 0.16 -0.88 -2.01; O 1.58 -1.66 -0.97; O -0.92 2.30 0.65; O -0.82 -1.09 2.20; O -1.49 0.02 -2.21; O 1.11 0.87 -2.42; O 1.30 1.15 2.38; O -3.04 -0.05 0.39; O 0.03 -3.18 0.92; O -0.95 -2.61 -1.82; Ga -2.54 -0.36 2.16; O 2.04 2.68 0.00; O 2.32 -1.56 1.89", "formation_energy_eV": {"r²SCAN": 4.6, "HSE06": 4.72, "DD-PBE0": 4.75, "HISS": 4.85, "HSE06, relaxed": 4.71}}, {"charge": "−1", "starting_structures": "24", "it_is": "a nitride ion", "its_anions": [{"atom": "N", "its_metals_(and_how_many_O_each_has)": "Ga at 1.85 Å (3 O), Ga at 1.89 Å (4 O), Ga at 1.95 Å (4 O), Ga at 1.96 Å (5 O)", "Bader_charge_e": -1.63}], "from_the_chosen_site_Å": 0.07, "film's_change": {"furthest_move": "O by 0.14 Å"}, "atoms_within_3.5_Å_xyz": "N 0.00 0.00 0.00; Ga 0.83 1.52 0.65; Ga 0.75 -1.46 0.93; Ga -1.71 0.85 -0.40; Ga 0.24 -0.76 -1.79; O 1.59 -1.82 -0.80; O -1.47 0.05 -2.15; O -0.85 2.38 0.68; O -0.82 -1.14 2.44; O 1.20 0.97 -2.36; O 1.28 1.14 2.45; O -3.05 -0.05 0.52; O -0.92 -2.59 -1.71; O 0.01 -3.17 1.05; O 2.09 2.67 0.12; Ga -2.51 -0.39 2.28; O 2.29 -1.55 2.00", "its_own_atoms'_wavenumbers_cm⁻¹": [776, 690, 510], "highest_filled_Kohn–Sham_level,_where_it's_over_the_valence_edge_and_lies_at_the_defect,_from_the_conduction_edge_eV": {"r²SCAN": -1.44, "HSE06": -2.44, "DD-PBE0": -3.68, "HISS": -3.33, "HSE06, relaxed": -2.46}, "formation_energy_eV": {"r²SCAN": 3.36, "HSE06": 3.07, "DD-PBE0": 2.58, "HISS": 2.85, "HSE06, relaxed": 3.04}, "of_which_the_images'_correction_in_r²SCAN_eV": 0.14, "to_add_for_a_free_energy_eV": {"against": "1 bar of N₂ and 0.2 bar of O₂", "100 °C": -0.04}}], "between_the_charges'_forms_in_r²SCAN_Å": {"+1 and 0": 1.8, "+1 and −1": 1.8, "0 and −1": 0.1}, "levels_from_the_conduction_edge_eV": {"(+1/−1)": {"r²SCAN": -1.14, "HSE06": -1.38, "DD-PBE0": -1.93, "HISS": -1.82, "HSE06, relaxed": -1.4}, "(+1/0)": {"r²SCAN": -1.04, "HSE06": -1.1, "DD-PBE0": -1.69, "HISS": -1.64, "HSE06, relaxed": -1.12}, "(0/−1)": {"r²SCAN": -1.24, "HSE06": -1.65, "DD-PBE0": -2.17, "HISS": -2.0, "HSE06, relaxed": -1.67}}, "those_levels_over_the_valence_edge_eV": {"(+1/−1)": {"r²SCAN": 1.32, "HSE06": 2.25, "DD-PBE0": 2.99, "HISS": 2.86, "HSE06, relaxed": 2.25}, "(+1/0)": {"r²SCAN": 1.42, "HSE06": 2.52, "DD-PBE0": 3.23, "HISS": 3.04, "HSE06, relaxed": 2.52}, "(0/−1)": {"r²SCAN": 1.22, "HSE06": 1.98, "DD-PBE0": 2.75, "HISS": 2.68, "HSE06, relaxed": 1.97}}, "correlation_energy_U,_the_second_electron's_level_less_the_first's_eV": {"r²SCAN": -0.2, "HSE06": -0.55, "DD-PBE0": -0.48, "HISS": -0.36, "HSE06, relaxed": -0.54}, "stablest_of_these_charges_at_the_conduction_edge,_before_any_hop": {"r²SCAN": "−1", "HSE06": "−1", "DD-PBE0": "−1", "HISS": "−1", "HSE06, relaxed": "−1"}, "those_methods_agree_on_it": true, "formation_energy_of_this_site's_bare_vacancy,_before_any_settling_elsewhere,_by_charge_eV": {"+2": {"r²SCAN": 4.65, "HSE06": 4.87, "DD-PBE0": 5.92, "HISS": 5.68, "HSE06, relaxed": 4.92}, "0": {"r²SCAN": 3.83, "HSE06": 3.66, "DD-PBE0": 3.78, "HISS": 4.06, "HSE06, relaxed": 3.66}}, "energy_of_filling_it_from_½N₂,_with_electrons_at_the_conduction_edge_eV": {"from charge 0 to −1": {"r²SCAN": -0.47, "HSE06": -0.59, "DD-PBE0": -1.2, "HISS": -1.21, "HSE06, relaxed": -0.61}, "from charge +2 to −1": {"r²SCAN": -1.28, "HSE06": -1.8, "DD-PBE0": -3.33, "HISS": -2.83, "HSE06, relaxed": -1.87}}, "note_on_the_runs": "A run of rough relaxations has up to four, with the time of all and the steps of the longest.", "run_times": ["rough r²SCAN relaxations of a search, in our DFT code, 26 runs (180 atoms): 85 to 1,230 s each on 4 vCPUs (AMD EPYC, Intel Xeon).", "relaxations with a learned potential, and not DFT, 2 runs (180 atoms): 6 to 7 s each on one shared H100.", "r²SCAN relaxation and single point, in our DFT code, 3 runs (180 atoms): 241 to 478 s each on 8 vCPUs (AMD EPYC, AMD EPYC 9755, Intel Xeon).", "single points in HSE06, DD-PBE0, HISS, with the search for lower states, in our DFT code, 3 runs (180 atoms): 37 to 95 s each on one H100.", "HSE06 relaxation and single point, in our DFT code, 3 runs (180 atoms): 21 to 49 s each on one H100.", "r²SCAN force constants by finite differences, in our DFT code, 3 runs (180 atoms): 168 to 716 s each on 8 vCPUs (AMD EPYC, AMD EPYC 9755).", "the molecule N₂ in each method, with its modes, in our DFT code (2 atoms): 323 s on 8 vCPUs (Intel Xeon).", "the molecule O₂ in each method, in our DFT code (2 atoms): 46 s on one H200.", "rough r²SCAN relaxations of a search, in our DFT code (180 atoms): 8 s on one H200.", "r²SCAN relaxation and single point, in our DFT code (180 atoms): 11 s on one H200.", "single points in HSE06, DD-PBE0, HISS, with the search for lower states, in our DFT code (180 atoms): 58 s on one H200.", "HSE06 relaxation and single point, in our DFT code (180 atoms): 18 s on one H200.", "single points in r²SCAN, HSE06, DD-PBE0, HISS, with the search for lower states, in our DFT code (180 atoms): 122 s on one H200.", "single points in HSE06, with the search for lower states, in our DFT code (180 atoms): 39 s on one H200."]}